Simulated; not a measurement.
{"film": "CoSi2", "face": "CoSi₂(110)", "precursor": "CoH(PF3)4", "co_reactants": ["SiH2I2"], "about": "A calculated cycle of thermal atomic layer deposition (ALD), in growth on one face of the film itself, so it says nothing of nucleation on another material. Its values are calculated, and use a measurement only where they say so. The precursor and the process may never have been tried, and volatility wasn't calculated. * marks an adsorbed species, (g) a gas and (s) a solid. Formulas show which atoms are joined, and no multiple bonds.", "caveat": "In rev-vdW-DF2's tests of this slab with Cl, CO and an adatom, a finer k-mesh than the energies' moved an energy of adsorption by up to 0.03 eV (1.8%), a wider cell (where the site was the same) by 0.02 eV (1.3%), and more held layers by 0.03 eV (1.8%), where the percentages are of those energies' mean size.", "series": ["Thermal ALD on CoSi₂(110) with SiH2I2, in which the metal's precursor changes", "Thermal ALD on CoSi₂(110) from CoH(PF3)4, in which the co-reactant changes", "Thermal ALD from CoH(PF3)4 and SiH2I2, in which the film or its face changes"], "conditions": "CoH(PF3)4 at 10 Pa for 2 s, then SiH2I2 at 100 Pa for 10 s, each followed by 5 s in vacuum.", "method": {"slab": "The slab was cut from the crystal at rev-vdW-DF2's lattice (a = 5.349 Å), and is 7.6 Å thick, with its lowest 60% of atoms held and Co and Si outermost. In rev-vdW-DF2 its surface energy is 16% above that of the lowest face that was tried, (111), at chemical potentials midway between those of the film's equilibria with its two neighbouring solids.", "dft": "Plane-wave PAW DFT in our DFT code. Each adsorbed fragment and each step was calculated alone on a slab about 11 to 14 Å wide. Learned potentials proposed poses and paths, and rev-vdW-DF2 gave the structures and the adsorbates' harmonic vibrations. r²SCAN+rVV10, optB88-vdW and RPBE are single points on those. optB88-vdW is close kin to rev-vdW-DF2, so their agreement shows little. RPBE has no dispersion, and can leave a molecule unbound on those structures, which acts as a false barrier to its landing, so its kinetics means little for bulky precursors.", "network": "The steps were listed by rule: the loss of each ligand, the scissions of small fragments, chosen transfers of H and of ligands, and the ways to volatile products. A step outside that list may be faster. A metal complex or silane that any of our cycles doses is taken only in the pose in which it lands, even where a step makes it on the face. Some have a form that is lower by 0.2 to about 2 eV, so such a step can be far too slow.", "rates": "Harmonic transition-state theory, on the adsorbates' own modes less a saddle's lowest, with those under 50 cm⁻¹ raised to that, and ideal gases with their full entropy. There's no tunnelling, and equivalent paths count once. Diffusion and a molecule's landing in its adsorbed state are assumed to have no barrier. An atom joins or leaves a solid, with no barrier, as a bare adatom. On a flat face a lone one usually lies well above the solid, so the last ligand may leave more easily at a real step or island. A metal atom can also do so with one of the face's O, as at a kink, and in a further run with one halogen. Either can give etching, which may or may not be real. Where DFT's layers of a compound film's own elements, or of Al or Zn, gather into islands, atoms also pass straight between those and the solids, which can speed etching as well as growth, though a step's values are a lone adatom's. Other atoms first have to leave theirs.", "simulation": "Our own mean-field rate equations, with 15 sites a nm² and nothing fitted to measurements, ran from the clean face for up to 100 cycles. Residues can go on building up for thousands, so even a growth that isn't marked as still changing may later fall, or stop. By-products never return, one with a metal, Si or B but no C or H leaves no faster than its vapour pressure in that functional allows (where it isn't also a reactant, and the calculated solids and 100 Pa of O2 can make it up; RPBE's is often many powers of ten above the others', and can give false etching), and the face keeps its structure. In a cycle, residues stay on top and block the face, and a solid that their chemical potentials favour is only noted. The precursor was also run by itself, on the steps that all its cycles on this face share, and once more with its metal's carbides, nitrides, oxides and phosphides free to grow and one atomic layer of the film within reach. Any carbon of its own can also become graphite, with no barrier, in a third such run, and in no other. In those three its own O, and its N except on a nitride, are crowded as its other fragments are. No other solid has a surface of its own, so the model can miss the growth of an oxide that ends a real window. The cycles ended sooner only where they repeated exactly, or were very slow to integrate. Any others are marked as still changing if their deposit varied by over 5% plus 0.005 atoms a nm² in the last 30, unless they swing. A swing's mean can depend on the time steps. The metal and each calculated compound of the film's two elements can grow, with no barrier to nucleation or to mixing, though a bare metal atom reaches a compound only through its pure solid, and one atomic layer of the earlier film can react in each cycle, or in the whole of a reactant's run by itself. Many windows rest on that depth. Si or B that nothing takes up stays adsorbed, so its dose limits itself by assumption. Bare foreign adatoms that are under 1e-20 a site name no solid, unless the face also holds islands of them, or bare carbon chains.", "crowding": "A fragment's binding weakens as in DFT's layers of it, or of one with the same two or more atoms other than H, and steeply beyond the densest, which a small cell can make too sharp for a large ligand. Any other, and NH3, is raised by the layer's spreading pressure times its van der Waals footprint, and if it's volatile by at most its binding. Any attraction in DFT's layers is left out, unless single atoms gather into islands. A gas with a calculated vapour pressure counts as volatile above 1e-4 Pa, a sharp switch that can itself start or stop the growth. Only this cycle's own layers lend their curves, so another cycle on this face may crowd the same fragment differently. A molecule that may lie on top of the layer takes almost no room, so one that evaporates slowly can pile up past a layer. A metal complex's saddle is raised as its reactants are, and any other by the mean of its two sides. There are no hydrogen bonds between unlike species, so NH3 and H2O are hindered too much. In 5678 of our rev-vdW-DF2 calculations of a fragment or a saddle in a layer of another, made after this rule was chosen, the mean rise was 0.52 eV, and 0.80 eV by this rule, whose mean error was 0.50 eV (77% of the rises' mean size). 40% of those layers were of O, CO, Cl or F, and 75% on pure metals. A full layer can jam, since a step's products need their whole size in it, which can give a false lack of growth. Growth can be very sensitive to those sizes: making one residue 7% smaller cut one cycle's a hundredfold, and giving fragments that differ only in H their own sizes, in place of one, moved some onsets by over 200 K, in several functionals alike. The model also assumes that H crowds only H, that bare metal atoms crowd only each other, that a co-reactant's own O, N, halogen, Si, B, Al or Zn species crowd only each other (but for O beside a halide or oxide precursor), and that all the rest crowd each other. In DFT's layers those groups do crowd each other. The assumption stands in for a real layer's defects and for reactions on top of it, so the groups' amounts can add up to more than a real face holds. One further run has a single group."}, "checks_against_measurements": ["This model missed our pass mark against published processes (70% of each outcome right, and temperatures within 50 K, better than guessing their median and 75% in order). So did an earlier version, whose cases guided its changes. It ran at its own doses, on flat faces, and is fitted to no case, but wasn't built blind to any. Growth counted, self-limited or not, at any temperature that the paper tried, unless one foreign solid stayed favoured. The figures are rev-vdW-DF2's. Its new cases are too few for a pass. Of 6 processes that grew the metal, it grew it in 3, but all of those are just old cases with one more dose. In 6 that grew an oxide or a nitride, it grew no metal, but nothing else either. For 7 precursors, its temperatures of decomposition were a mean 219 K from the published ones (42% of the absolute temperature; +162 K with its sign), or 120 K (23%; +40 K) if their carbon can become graphite, against 85 K for guessing their median. Many of the published ones are only upper bounds, and one is disputed. On the old cases, which are no test of the changes, it grew the metal in 19 of the 24 that did (RPBE in 4, and rev-vdW-DF2 in 2 if every adsorbate crowds every other), and wrongly in 3 of the 11 that didn't. It was off by 78 K (16%; +58 K) in 18 lowest reported temperatures of growth, against 47 K for guessing, and by 267 K (50%; +255 K) in 8 of decomposition, or 126 K (24%; +37 K) with graphite, against 86 K. Temperatures outside 50 to 650 °C count as those ends, and without graphite 9 of the 15 precursors didn't decompose below 650 °C. Most of the processes that grew the metal burn the ligands of Ru, Rh or Ir, and none confirms the model's growth from a chloride, or of a silicide or an aluminide.", "The model also missed our pass mark on published processes for Co, Cu, Ni, Pt, W and four nitrides, with no silicide or aluminide among them. They were listed beforehand, but the model was then changed after runs on closely related cycles, and a few weren't calculated. In rev-vdW-DF2 it grew the metal in 13 of 15 that did (7 if every adsorbate crowds every other, and 4 in RPBE), though two of those were only a Cu precursor's own decomposition. The count stayed at 13 until more of nitrogen's steps were added, which made it 14, but that came after these results had been seen, so the gain is no test. It grew the metal in just 2 of 12 more that had been set aside as poorer tests. It grew a conducting nitride in 2 of 10 that did, and only from 450 °C. Of 28 that gave an oxide, another nitride or nothing, it wrongly grew the conductor in 11 (4 with that crowding), and nothing in 14. With O₂ or O₃ as the only co-reactant, all 12 processes of Co, Cu, Ni and W really gave oxides, but it gave the metal in 7. It was off by a mean 122 K (23% of the absolute temperature; +89 K with its sign) in 11 lowest reported temperatures of growth, most of all on the nitrides, against 79 K for guessing their median. In 11 temperatures of decomposition, many only bounds and none on Cu or Ni, it was off by 264 K (51%; +264 K), or 135 K (26%; +84 K) with graphite, against 66 K. Those figures count as 650 °C the 2 that didn't grow below that, and the 7 that didn't decompose (1 with graphite).", "Against the tabulated enthalpies of 26 whole reactions of 12 precursors (halides, carbonyls and RuO₄), for each molecule of precursor, the mean absolute error was 1.57 eV (47% of the mean size) in rev-vdW-DF2, 1.59 (47%) in r²SCAN+rVV10, 1.94 (57%) in optB88-vdW and 1.76 (52%) in RPBE. Every one was too far uphill in every method, so the methods' spread doesn't show this error. VASP repeated three of them in all but RPBE, and was a further 0.05 to 0.36 eV uphill (2% to 13% of the error). In rev-vdW-DF2, 93 differences between them of over 0.3 eV (5.1 on average) were 15% off, and 95% had the right sign. So rev-vdW-DF2 missed our pass mark (0.5 eV and 15%). For 3 that burn two precursors' ligands, the mean absolute error was 5.53 eV (8.9% of the mean size) in rev-vdW-DF2, 4.46 (7.1%) in r²SCAN+rVV10, 5.67 (9.1%) in optB88-vdW and 4.88 (7.8%) in RPBE. So rev-vdW-DF2 missed our pass mark (the same).", "Against 15 barriers of small molecules on Ru, Rh, Ir and NiAl, derived from measurements (three are those of functionals that match molecular beams, one of them RPBE), the mean absolute error was 0.41 eV (46% of the mean size) in rev-vdW-DF2, 0.50 (55%) in r²SCAN+rVV10, 0.35 (39%) in optB88-vdW and 0.16 (18%) in RPBE. On average rev-vdW-DF2 put the 7 from the gas 0.56 eV (77%) too low, the 5 splittings on the surface 0.29 eV (31%) too low and the 3 recombinations 0.28 eV (22%) too high. In rev-vdW-DF2, 29 differences between them of over 0.2 eV (0.87 on average) were 58% off, and 86% had the right sign. So rev-vdW-DF2 missed our pass mark (0.2 eV and 25%, with differences under 50% off and 85% right in sign). RPBE met it. Trends between faces are barely tested. No measured case had a halogen, a precursor or a large ligand, or was on Mo or a silicide.", "Against 9 binding energies of H, O and small molecules on Ru, Rh and Ir, derived from measurements, the mean absolute error was 0.33 eV (29% of the mean size) in rev-vdW-DF2, 0.49 (43%) in r²SCAN+rVV10, 0.33 (29%) in optB88-vdW and 0.29 (25%) in RPBE. In rev-vdW-DF2, all of them were too strong. RPBE's error is mostly that of NH₃ and two alkanes, which it binds too weakly or not at all. In rev-vdW-DF2, 7 differences between them of over 0.2 eV (0.61 on average) were 25% off, and 100% had the right sign. So rev-vdW-DF2 missed our pass mark (0.2 eV and 25%, with differences under 50% off and 85% right in sign). Trends between faces are barely tested. No measured case had a halogen, a precursor or a large ligand, or was on Mo or a compound."], "this_network": {"fragments": 60, "steps": {"with a saddle": 66, "with no saddle on their lowest proposed path": 3, "with an estimated top": 6, "dropped, since a fragment of theirs falls apart by itself": 5}, "layers": 10}, "how_steps_are_given": "Each functional's list is the reaction energy and the barrier (electronic, in eV), and log10 of the rate constant per second at 200, 300 and 400 °C. All are for the bare face, and count from reactants that lie apart, so crowding changes them. A rate is the constant times each reactant's coverage, and a landing's is for one site at its dose's pressure. The bonds and the prefactor are rev-vdW-DF2's, and the prefactor goes with the electronic barrier at 300 °C. The lists of fastest steps rank only scissions, chosen transfers and desorption, and not additions or most other reverse steps, which may be faster.", "cycle": {"simulation": "rev-vdW-DF2's at 400 °C", "outcome": "no growth of CoSi2", "route": "A closed route for one unit of film, which doesn't run at any useful rate. It's pieced together from the commonest steps in any of that simulation's cycles, with a preference for taking up a co-reactant and for ordinary by-products.", "net": {"reaction": "CoH(PF3)4(g) + 2 SiH2I2(g) → CoSi2(s) + 4 PF3(g) + 1/2 H2(g) + 4 HI(g)", "electronic energy, and free energy at 200, 300 and 400 °C with each gas at 1 bar, in eV": {"rev-vdW-DF2": [2.97, -1.17, -1.93, -2.69], "r²SCAN+rVV10": [4.03, -0.1, -0.87, -1.63], "optB88-vdW": [3.3, -0.83, -1.6, -2.36], "RPBE": [2.63, -1.5, -2.27, -3.03]}, "agreement": "The functionals agree on the sign at 300 °C, where they differ by up to 1.40 eV, or 84% of its mean size.", "by_other_methods": {"about": "Enthalpy at 298 K, partly from measurement. The gases and the solid's free atoms are in each method, in Gaussians, with rev-vdW-DF2's vibrations. The atoms condense by their elements' measured enthalpies of sublimation (CRC Handbook, 2000), and a compound forms from its elements in rev-vdW-DF2. It has no spin–orbit coupling, whose lowering of a heavy atom would put deposition further downhill. No rate or simulation uses it. Against the tabulated enthalpies of 12 reductions of gaseous halides and oxides by H₂, the mean absolute error was 0.46 eV (20% of the mean size) in ωB97M-V, 0.55 (23%) in ωB97M(2) and 0.35 (15%) in CCSD(T). So ωB97M-V missed our pass mark (0.5 eV and 15%). On the 26 reactions by which the slabs' methods were checked, the mean absolute error was 0.72 eV (21% of the mean size) in ωB97M-V, 0.85 (25%) in ωB97M(2) and 0.32 (9.4%) in CCSD(T). On the 3 that burn ligands, the mean absolute error was 1.68 eV (2.7% of the mean size) in ωB97M-V, 1.68 (2.7%) in ωB97M(2) and 0.32 (2.1%) in CCSD(T) (on the 1 that gave a value). No scored case had Rh or Ir. The double hybrid ωB97M(2) can break down on Ni and Co complexes: it gives 4.0 eV for Ni(CO)4 → Ni + 4 CO, over twice CCSD(T)'s 1.9. No scored case had Co.", "enthalpy_at_25_°C_eV": {"ωB97M-V": 1.62, "ωB97M(2)": 4.9}}}, "doses": [{"dose": "CoH(PF3)4", "sum": "CoH(PF3)4(g) + 2 Si* → CoSi2(s) + 4 PF3(g) + 1/2 H2(g)", "steps": [{"step": "CoH(PF3)4(g) → CoH(PF3)4*", "rev-vdW-DF2": [-0.54, 0.0, 3.6, 3.3, 2.8], "r²SCAN+rVV10": [-0.65, 0.0, 3.6, 3.6, 3.5], "optB88-vdW": [-0.75, 0.0, 3.6, 3.6, 3.5], "RPBE": [0.27, 0.27, -4.5, -3.8, -3.3]}, {"step": "CoH(PF3)4* → Co(PF3)4* + H*", "rev-vdW-DF2": [0.33, 0.55, 8.0, 8.8, 9.5], "r²SCAN+rVV10": [0.26, 0.59, 7.5, 8.5, 9.2], "optB88-vdW": [0.31, 0.54, 8.0, 8.9, 9.5], "RPBE": [0.83, 1.01, 3.1, 4.8, 6.0], "bonds_at_the_saddle": "Co–H 2.33 Å", "log10_prefactor": 13.6}, {"step": "Co(PF3)4* → Co(PF3)3* + PF3*", "rev-vdW-DF2": [-2.9, 0.36, 7.2, 7.9, 8.4], "r²SCAN+rVV10": [-3.31, 0.17, 9.3, 9.6, 9.8], "optB88-vdW": [-2.71, 0.45, 6.3, 7.1, 7.7], "RPBE": [-2.54, 0.93, 1.2, 2.9, 4.1], "bonds_at_the_saddle": "Co–P 2.22 Å", "log10_prefactor": 11.1}, {"step": "Co(PF3)3* → Co(PF3)2* + PF3*", "rev-vdW-DF2": [-0.24, 0.82, 3.9, 5.4, 6.5], "r²SCAN+rVV10": [-0.16, 1.01, 1.9, 3.8, 5.1], "optB88-vdW": [-0.28, 0.79, 4.3, 5.7, 6.8], "RPBE": [-0.44, 0.87, 3.4, 5.0, 6.2], "bonds_at_the_saddle": "Co–P 2.17 Å", "log10_prefactor": 12.7}, {"step": "Co(PF3)2* → Co(PF3)* + PF3*", "rev-vdW-DF2": [-1.62, 0.39, 9.0, 9.7, 10.2], "r²SCAN+rVV10": [-1.81, 0.46, 8.2, 9.0, 9.6], "optB88-vdW": [-1.46, 0.45, 8.3, 9.1, 9.7], "RPBE": [-1.59, 0.47, 8.0, 8.9, 9.5], "bonds_at_the_saddle": "Co–P 2.15 Å", "log10_prefactor": 13.1}, {"step": "Co(PF3)* → Co* + PF3*", "rev-vdW-DF2": [-0.19, 0.79, 4.2, 5.7, 6.7], "r²SCAN+rVV10": [-0.12, 0.9, 3.0, 4.7, 5.8], "optB88-vdW": [-0.24, 0.83, 3.8, 5.4, 6.4], "RPBE": [-0.26, 0.84, 3.7, 5.2, 6.3], "bonds_at_the_saddle": "Co–P 2.35 Å", "log10_prefactor": 12.6}, {"step": "PF3* → PF3(g)", "times": "4", "rev-vdW-DF2": [1.46, 1.46, 2.0, 4.5, 6.3], "r²SCAN+rVV10": [1.79, 1.79, -1.5, 1.6, 3.8], "optB88-vdW": [1.47, 1.47, 1.9, 4.4, 6.2], "RPBE": [0.94, 0.94, 7.6, 9.1, 10.1], "log10_prefactor": 17.3}, {"step": "2 H* → H2*", "times": "1/2", "rev-vdW-DF2": [0.13, 0.34, 10.7, 11.4, 11.8], "r²SCAN+rVV10": [0.29, 0.49, 9.2, 10.1, 10.7], "optB88-vdW": [0.09, 0.34, 10.7, 11.4, 11.8], "RPBE": [0.07, 0.31, 11.1, 11.7, 12.1], "bonds_at_the_saddle": "H–H 1.38 Å", "log10_prefactor": 14.4}, {"step": "H2* → H2(g)", "times": "1/2", "rev-vdW-DF2": [0.39, 0.39, 11.3, 11.8, 12.2], "r²SCAN+rVV10": [0.52, 0.52, 9.9, 10.7, 11.2], "optB88-vdW": [0.36, 0.36, 11.6, 12.1, 12.4], "RPBE": [0.22, 0.22, 13.0, 13.1, 13.1], "log10_prefactor": 15.3}, {"step": "Co* → Co(s)", "reaction_energy_eV": {"rev-vdW-DF2": 1.18, "r²SCAN+rVV10": 1.08, "optB88-vdW": 1.07, "RPBE": 1.26}}, {"step": "Co(s) + Si* → CoSi(s)", "reaction_energy_eV": {"rev-vdW-DF2": -1.18, "r²SCAN+rVV10": -0.94, "optB88-vdW": -1.02, "RPBE": -1.03}}, {"step": "CoSi(s) + Si* → CoSi2(s)", "reaction_energy_eV": {"rev-vdW-DF2": -0.18, "r²SCAN+rVV10": -0.16, "optB88-vdW": -0.19, "RPBE": -0.08}}]}, {"dose": "SiH2I2", "sum": "2 SiH2I2(g) → 4 HI(g) + 2 Si*", "steps": [{"step": "SiH2I2(g) → SiH2I2*", "times": "2", "rev-vdW-DF2": [-0.98, 0.0, 4.7, 4.6, 4.6], "r²SCAN+rVV10": [-1.06, 0.0, 4.7, 4.6, 4.6], "optB88-vdW": [-1.03, 0.0, 4.7, 4.6, 4.6], "RPBE": [0.03, 0.03, -0.3, 0.0, 0.3]}, {"step": "SiH2I2* → SiHI2* + H*, with no saddle by assumption", "times": "2", "note": "Many starts of SiH2I2* fell apart as they relaxed on the learned potential PET-MAD, so the simulation lets it split and rejoin with no saddle, beside any path that has one. DFT didn't test that.", "reaction_energy_eV": {"rev-vdW-DF2": -0.91, "r²SCAN+rVV10": -1.12, "optB88-vdW": -0.78, "RPBE": -0.73}}, {"step": "SiHI2* → SiI2* + H*", "times": "2", "rev-vdW-DF2": [-0.06, 0.25, 10.9, 11.3, 11.6], "r²SCAN+rVV10": [-0.04, 0.28, 10.6, 11.1, 11.4], "optB88-vdW": [0.01, 0.27, 10.7, 11.1, 11.4], "RPBE": [-0.06, 0.07, 12.7, 12.8, 12.9], "bonds_at_the_saddle": "Si–H 2.14 Å", "log10_prefactor": 13.5}, {"step": "SiI2* → SiI* + I*", "times": "2", "rev-vdW-DF2": [-0.55, 0.27, 9.5, 10.0, 10.3], "r²SCAN+rVV10": [-0.93, 0.16, 10.7, 11.0, 11.2], "optB88-vdW": [-0.44, 0.24, 9.8, 10.3, 10.6], "RPBE": [-0.71, 0.2, 10.2, 10.6, 10.9], "bonds_at_the_saddle": "I–Si 3.32 Å", "log10_prefactor": 12.4}, {"step": "SiI* → Si* + I*", "times": "2", "rev-vdW-DF2": [0.08, 0.39, 8.5, 9.3, 9.8], "r²SCAN+rVV10": [0.06, 0.54, 7.0, 8.0, 8.7], "optB88-vdW": [0.0, 0.35, 9.0, 9.7, 10.1], "RPBE": [0.31, 0.72, 5.1, 6.4, 7.3], "bonds_at_the_saddle": "Si–I 3.06 Å", "log10_prefactor": 12.7}, {"step": "H* + I* → HI*", "times": "4", "rev-vdW-DF2": [1.24, 1.34, -0.2, 2.3, 4.0], "r²SCAN+rVV10": [1.54, 1.64, -3.3, -0.3, 1.8], "optB88-vdW": [1.17, 1.3, 0.3, 2.6, 4.3], "RPBE": [1.07, 1.21, 1.2, 3.4, 5.0], "bonds_at_the_saddle": "I–H 1.73 Å", "log10_prefactor": 14.1}, {"step": "HI* → HI(g)", "times": "4", "rev-vdW-DF2": [0.53, 0.53, 9.4, 10.3, 10.8], "r²SCAN+rVV10": [0.58, 0.58, 8.9, 9.9, 10.5], "optB88-vdW": [0.57, 0.57, 9.1, 9.9, 10.6], "RPBE": [0.09, 0.09, 13.0, 13.1, 13.1], "log10_prefactor": 14.9}]}]}, "competing_reactions": {"fastest_steps_of_each_reactant_and_ligand": {"CoH(PF3)4*": [{"step": "CoH(PF3)4* → CoH(PF3)4(g)", "rev-vdW-DF2": [0.54, 0.54, 12.5, 13.1, 13.1], "r²SCAN+rVV10": [0.65, 0.65, 11.3, 12.4, 13.0], "optB88-vdW": [0.75, 0.75, 10.3, 11.5, 12.3], "RPBE": [-0.27, 0.0, 13.0, 13.1, 13.1], "log10_prefactor": 17.9}, {"step": "CoH(PF3)4* → Co(PF3)4* + H*", "values": "as above"}, {"step": "CoH(PF3)4* + H* → Co(PF3)4* + H2*", "rev-vdW-DF2": [0.46, 0.67, 7.2, 8.3, 9.2], "r²SCAN+rVV10": [0.55, 0.9, 4.6, 6.2, 7.4], "optB88-vdW": [0.4, 0.65, 7.4, 8.5, 9.3], "RPBE": [0.9, 0.9, 3.5, 5.3, 6.6], "bonds_at_the_saddle": "Co–H 2.30 Å, H–H 0.91 Å", "log10_prefactor": 14.2}], "SiH2I2*": [{"step": "SiH2I2* → SiHI2* + H*, with no saddle by assumption", "values": "as above"}, {"step": "SiH2I2* → SiHI2* + H*", "note": "Its lowest proposed path had no saddle. Any further barrier is the height of a pose on that path over the lowest one.", "rev-vdW-DF2": [-0.91, 0.21, 10.8, 11.3, 11.7], "r²SCAN+rVV10": [-1.12, 0.26, 10.3, 10.9, 11.3], "optB88-vdW": [-0.78, 0.17, 11.3, 11.7, 12.0], "RPBE": [-0.73, 0.06, 12.4, 12.6, 12.8], "log10_prefactor": 13.2}, {"step": "SiH2I2* → SiH2I* + I*", "rev-vdW-DF2": [-1.14, 0.26, 10.0, 10.5, 10.8], "r²SCAN+rVV10": [-1.37, 0.33, 9.3, 9.9, 10.3], "optB88-vdW": [-1.03, 0.29, 9.6, 10.2, 10.5], "RPBE": [-0.98, 0.34, 9.1, 9.7, 10.2], "bonds_at_the_saddle": "Si–I 2.64 Å", "log10_prefactor": 12.8}, {"step": "SiH2I2* → SiH2I2(g)", "rev-vdW-DF2": [0.98, 0.98, 7.3, 8.9, 10.0], "r²SCAN+rVV10": [1.06, 1.06, 6.4, 8.2, 9.4], "optB88-vdW": [1.03, 1.03, 6.7, 8.4, 9.6], "RPBE": [-0.03, 0.0, 13.0, 13.1, 13.1], "log10_prefactor": 17.5}], "PF3*": [{"step": "PF3* → PF2* + F*", "rev-vdW-DF2": [0.03, 0.87, 3.6, 5.1, 6.3], "r²SCAN+rVV10": [0.01, 0.93, 3.0, 4.7, 5.9], "optB88-vdW": [0.02, 0.89, 3.4, 5.0, 6.1], "RPBE": [0.13, 0.99, 2.3, 4.1, 5.4], "bonds_at_the_saddle": "P–F 2.02 Å", "log10_prefactor": 12.8}, {"step": "PF3* → PF3(g)", "values": "as above"}]}, "the_precursor_alone": {"about": "One dose and purge of the precursor on the clean face at 400 °C, in rev-vdW-DF2's simulation.", "gases_given_off_less_taken_up_per_nm2": {"SiF2(g)": 1.4, "PF3(g)": 1.3, "CoH(PF3)4(g)": -0.56, "H2(g)": 0.28}, "left_on_each_nm2": {"Si*": 6.2, "Co*": 3.9, "P*": 0.97, "SiF*": 0.2}, "one_of_its_routes": "CoH(PF3)4(g) → Co* + 4 PF3(g) + 1/2 H2(g)", "steps": [{"step": "CoH(PF3)4(g) → CoH(PF3)4*", "values": "as above"}, {"step": "CoH(PF3)4* → Co(PF3)4* + H*", "values": "as above"}, {"step": "Co(PF3)4* → Co(PF3)3* + PF3*", "values": "as above"}, {"step": "Co(PF3)3* → Co(PF3)2* + PF3*", "values": "as above"}, {"step": "Co(PF3)2* → Co(PF3)* + PF3*", "values": "as above"}, {"step": "Co(PF3)* → Co* + PF3*", "values": "as above"}, {"step": "PF3* → PF3(g)", "times": "4", "values": "as above"}, {"step": "2 H* → H2*", "times": "1/2", "values": "as above"}, {"step": "H2* → H2(g)", "times": "1/2", "values": "as above"}]}, "by_thermodynamics": {"about": "Each reactant's most favourable overall reaction by itself or with the film, whatever its rate, among the calculated solids and this network's gases, by rev-vdW-DF2's free energy at 300 °C.", "CoH(PF3)4": {"reaction": "2 CoSi2(s) + CoH(PF3)4(g) → 2 CoP2(s) + CoSi(s) + 3 SiF4(g) + 1/2 H2(g)", "electronic energy, and free energy at 200, 300 and 400 °C with each gas at 1 bar, in eV": {"rev-vdW-DF2": [-9.94, -11.48, -11.77, -12.06], "r²SCAN+rVV10": [-9.91, -11.46, -11.75, -12.03], "optB88-vdW": [-10.19, -11.74, -12.03, -12.31], "RPBE": [-9.32, -10.87, -11.16, -11.44]}, "agreement": "The functionals agree on the sign at 300 °C, where they differ by up to 0.87 eV, or 7% of its mean size."}, "SiH2I2": {"reaction": "SiH2I2(g) → 1/2 Si(s) + 1/2 SiI4(g) + H2(g)", "electronic energy, and free energy at 200, 300 and 400 °C with each gas at 1 bar, in eV": {"rev-vdW-DF2": [-0.11, -0.29, -0.32, -0.35], "r²SCAN+rVV10": [-0.06, -0.24, -0.27, -0.3], "optB88-vdW": [-0.1, -0.27, -0.3, -0.34], "RPBE": [0.06, -0.11, -0.14, -0.17]}, "agreement": "The functionals agree on the sign at 300 °C, where they differ by up to 0.18 eV, or 70% of its mean size."}}, "decomposition_in_the_gas": {"method": "Single points in Gaussian bases in our DFT code, on PBE0-D3(BJ) structures, for the single steps that a search with the learned potential OrbMol-v2 found likeliest. Saddles have transition-state theory's rates, and bonds that break without one a ceiling, from rejoining at every collision. The rates are for 10 Pa of the vapour in 100 Pa of N2, and are forward ones alone, so less is lost where the products rejoin. Surfaces, chains and routes of several steps aren't counted, and can be far faster. Against 5 measured rates of silanes' and aluminium alkyls' eliminations at high pressure, the rates were off by a mean factor of 18.1 in ωB97M-V, 19.8 in PBE0-D3(BJ) and 86.0 in r²SCAN-D4. As free-energy barriers, in ωB97M-V, 8 differences between them of over 0.2 eV (0.68 on average) were 29% off, and 100% had the right sign. So ωB97M-V missed our pass mark (tenfold, with differences under 50% off and 85% right in sign). No transition metal's rate was checked, nor the slowing at low pressure. These rates aren't in the simulation.", "CoH(PF3)4": {"fastest_at_400_°C": "CoH(PF3)4 → CoH(PF3)3 + PF3", "log10 of a ceiling on the calculated channels' forward rate per second at 200, 300 and 400 °C": {"ωB97M-V": [-0.3, 3.3, 5.7], "PBE0-D3(BJ)": [-1.5, 2.3, 5.0], "r²SCAN-D4": [-3.6, 0.6, 3.5], "ωB97M(2)": [-6.0, -1.4, 1.8], "CCSD(T)": [-2.4, 1.6, 4.3]}}, "SiH2I2": {"fastest_at_400_°C": "SiH2I2 → SiHI + HI", "log10 of the calculated channels' forward rate per second at 200, 300 and 400 °C": {"ωB97M-V": [-13.2, -8.7, -5.7], "PBE0-D3(BJ)": [-14.2, -9.5, -6.2], "r²SCAN-D4": [-14.1, -9.3, -6.1], "ωB97M(2)": [-13.8, -9.3, -6.1], "CCSD(T)": [-13.5, -9.0, -5.8]}}}}, "simulated_growth": {"about": "Simulated every 25 °C. Growth is the metal's atoms a nm² in the last cycle, and counts from 0.15. It's unlimited, as in chemical vapour deposition, if it's over 30 or if a dose of the precursor by itself still deposits over a quarter as much after 200 to 1,900 s of it, on the shared steps, which lack any traps or routes that this cycle's add. That deposit may then still be changing, by tenfold or more. What one reactant deposits otherwise is named at about that share, and etching is a net loss of the metal. Such rates assume an endless supply of gas. Self-limited growth needn't be saturated, since the cycle may clear the residues that stop a reactant by itself. A window is where growth is self-limited, the metal's share of the deposit is within 9 at.% of the film's, the precursor doesn't go on depositing with its residues, and no foreign solid is named. One is named only if it's favoured at the end of every dose (in unlimited growth, of the precursor's), among the elements and the incomplete set of compounds, nearly all binary, that were calculated. The face also has to hold over one atom a nm² of each of its foreign elements, even if only in whole ligands, so a solid may be favoured within a window too. Of several, the one that gains most for each of its atoms is named, though another may be more stable. All four functionals put every checked deposition from a halide, a carbonyl or RuO4 too far uphill, by about half of its enthalpy's mean size, so a lack of growth, or etching, may be false even where they agree.", "doubt": "Any metal from the precursor by itself grows at this compound face's rates, though it would soon cover the face, so such growth may be false. ", "rev-vdW-DF2": {"outcomes": {"50 to 650 °C": "no growth of CoSi2"}, "°C": [100, 150, 200, 250, 300, 350, 400], "Co in a cycle": [0.009, 0, 0, 0, 0.007, 0.011, 0.015], "Si in a cycle": [0.018, 0, 0.0057, 0.009, 0.014, 0.021, 0.03], "Co from the precursor alone": [0, 0, 0, 0.006, 0.0071, 0.0062, 0.011], "still_changing_in_the_last_cycle": "100 and 400 to 650 °C", "at_400_°C_where_the_cycles_give_no_growth": {"left_on_each_nm2": {"Si*": 15, "P*": 2.8}, "most_limiting_step": "CoH(PF3)4* → Co(PF3)4* + H*, in the dose and purge of CoH(PF3)4. Its barrier on the bare face is 0.55 eV. Made ten times faster both ways, it raises the growth a few cycles later from 0.015 to 0.12, the most of 22 tried that pile up no residue. Over the last 20 of 200 more cycles the mean growth is 0.037 with that haste, and 0.0092 without."}}, "r²SCAN+rVV10": {"outcomes": {"50 to 650 °C": "no growth of CoSi2"}, "°C": [100, 150, 200, 250, 300, 350, 400], "Co in a cycle": [0, 0, 0, 0, 0, 0, 0], "Si in a cycle": [0.0099, 0, 0, 0, 0, 0, 0], "Co from the precursor alone": [0.017, 0, 0, 0, 0, 0, 0], "still_changing_in_the_last_cycle": "125 °C", "at_400_°C_where_the_cycles_give_no_growth": {"left_on_each_nm2": {"Si*": 15, "P*": 2.7}, "most_limiting_step": "The face is still slowly filling with P, of which the doses remove less than they bring."}}, "optB88-vdW": {"outcomes": {"50 to 525 °C": "no growth of CoSi2", "550 to 625 °C": "self-limited growth", "650 °C": "self-limited growth; the precursor by itself deposits more if its residues can form Co2P"}, "°C": [100, 150, 200, 250, 300, 350, 400], "Co in a cycle": [0, 0, 0, 0.0052, 0.0091, 0.016, 0.033], "Si in a cycle": [0, 0, 0.0053, 0.01, 0.018, 0.032, 0.067], "Co from the precursor alone": [0, 0, 0, 0.0063, 0.016, 0.029, 0.028], "still_changing_in_the_last_cycle": "75 and 275 to 650 °C", "earlier_cycles_that_did_grow_where_the_last_doesn't,_if_ten_or_more": {"275 °C": 11, "300 °C": 15, "325 °C": 19, "350 °C": 24, "375 °C": 28, "400 °C": 35}, "at_400_°C_where_the_cycles_give_no_growth": {"left_on_each_nm2": {"Si*": 15, "P*": 5.0}, "most_limiting_step": "CoH(PF3)4* → Co(PF3)4* + H*, in the dose and purge of CoH(PF3)4. Its barrier on the bare face is 0.54 eV. Made ten times faster both ways, it raises the growth a few cycles later from 0.031 to 0.14, the most of 21 tried that pile up no residue. Over the last 20 of 200 more cycles the mean growth is 0.051 with that haste, and 0.0092 without."}}, "RPBE": {"outcomes": {"50 to 650 °C": "no growth of CoSi2"}, "°C": [100, 150, 200, 250, 300, 350, 400], "Co in a cycle": [0, 0, 0, 0, 0, 0.0067, 0.0053], "Si in a cycle": [0, 0, 0, 0, 0.0065, 0.013, 0.011], "Co from the precursor alone": [0, 0, 0, 0, 0, 0, "etches all within reach"], "still_changing_in_the_last_cycle": "350 to 425 °C", "at_400_°C_where_the_cycles_give_no_growth": {"left_on_each_nm2": {"Si*": 15, "Co*": 1.8}, "most_limiting_step": "None was confirmed. Making SiH2I2* → SiHI2* + H* ten times faster both ways raises the growth a few cycles later from 0.0045 to 0.014, the most of 12 tried that pile up no residue, but that gain fades. Over the last 20 of 200 more cycles the mean growth is 0.0011 with that haste, and 0.00083 without. No other step was followed so long."}}, "rev-vdW-DF2, if every adsorbate crowds every other": {"50 to 650 °C": "no growth of CoSi2"}, "rev-vdW-DF2, if a metal atom can join or leave the film with one halogen, as at a kink": {"50 to 650 °C": "no growth of CoSi2"}}, "one_simulated_cycle": {"about": "Cycle 100 of rev-vdW-DF2's simulation at 400 °C, on each nm². Only the largest amounts are given.", "doses": [{"dose": "CoH(PF3)4", "gases_given_off_less_taken_up": {"PF3(g)": 0.056, "CoH(PF3)4(g)": -0.015, "H2(g)": 0.0075, "SiF2(g)": 0.0067}, "left_after_its_purge": {"Si*": 15, "P*": 2.8}, "change_in_solids": {}}, {"dose": "SiH2I2", "gases_given_off_less_taken_up": {"SiH2I2(g)": -25, "H2(g)": 25, "SiI2(g)": 25, "I2(g)": 0.028, "I(g)": 0.017}, "left_after_its_purge": {"Si*": 15, "P*": 2.8}, "change_in_solids": {}}]}, "simulated_window_up_to_400_°C": {"rev-vdW-DF2": "none", "r²SCAN+rVV10": "none", "optB88-vdW": "none", "RPBE": "none", "agreement": "No functional has one.", "rev-vdW-DF2, if every adsorbate crowds every other": "none", "rev-vdW-DF2, if a metal atom can join or leave the film with one halogen, as at a kink": "none"}}